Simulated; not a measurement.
{"formula": "RbThS2F", "space_group": "P2_1/m", "property": "electric field gradients and quadrupole couplings", "method": {"name": "r²SCAN+rVV10", "program": "dft", "known_error": "In our tests on 74 crystals, 83 quadrupole couplings of various elements lay typically 10% from the measured ones, and within 25% four times in five, though small ones can be far off."}, "notes": ["The gradients are for atoms at rest. Vzz is the tensor's principal value of largest size. A coupling is the size of eQVzz/h, for the isotope's tabulated quadrupole moment Q (Stone, IAEA, INDC(NDS)-0833, 2021). A site's number counts its element's sites in the structure's order.", "Spin–orbit coupling is left out, which can move the gradients at and beside Th. In our tests it moved some heavy elements' by next to nothing, and Bi's in Bi₂Se₃ by over half.", "We haven't compared a gradient at Th with measurement, so the known error doesn't cover it.", "The remaining notes are on the crystal's structure and ground state.", "The gap in r²SCAN+rVV10 is typically 20 to 30% too narrow, by our tests."], "values": {"sites": {"Rb": {"Vzz_1e21_V_per_m2": 1.5, "asymmetry": 0.71, "Vzz_axis": "along c", "isotope": "87Rb", "quadrupole_coupling_size_MHz": 4.83, "highest_NQR_line_MHz": 2.61}, "Th": {"Vzz_1e21_V_per_m2": 19.4, "asymmetry": 0.34, "isotope": "229Th", "quadrupole_coupling_size_MHz": 1458, "highest_NQR_line_MHz": 428}, "S1": {"Vzz_1e21_V_per_m2": 1.01, "asymmetry": 0.56, "isotope": "33S", "quadrupole_coupling_size_MHz": 1.7, "highest_NQR_line_MHz": 0.891}, "S2": {"Vzz_1e21_V_per_m2": -0.7, "asymmetry": 0.16, "isotope": "33S", "quadrupole_coupling_size_MHz": 1.18, "highest_NQR_line_MHz": 0.592}, "F": {"Vzz_1e21_V_per_m2": 1.05, "asymmetry": 0.61}}}, "structure": {"cell": {"a": 7.884, "b": 4.188, "c": 9.036, "beta": 107.47}, "sites": [["Rb", "2e", 0.217, 0.25, 0.3034], ["Th", "2e", 0.3105, 0.25, 0.8158], ["S", "2e", 0.6775, 0.25, 0.3771], ["S", "2e", 0.6826, 0.25, 0.9676], ["F", "2e", 0.0224, 0.25, 0.7615]], "relaxed_in": "r²SCAN+rVV10", "starting_structure": "a calculated one from the Alexandria database"}, "ground_state": {"method": "r²SCAN+rVV10", "program": "dft", "energy_above_hull_meV_per_atom": 45, "magnetic_order": "none"}, "run_times": {"this_property": ["r²SCAN+rVV10 single point with electric field gradients (10 atoms, 144 k-points): 9 s on 16 vCPUs (Intel Xeon)."]}}